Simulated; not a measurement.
{"formula": "Na2Ti3O7", "space_group": "P2_1/m", "property": "relaxed structure and ground state", "method": {"name": "vdW-DF-cx", "program": "VASP 6.6.1", "in_general": "The crystal is relaxed with density functional theory in VASP, a plane-wave PAW code, using vdW-DF-cx, a nonlocal van der Waals functional, with spin. DFT starts from a learned potential's guess (PET-MAD or PET-OMat) where that lies near the starting structure, and from the starting structure too where the guess goes far. A few collinear magnetic orders are tried wherever a moment survives, and the relaxation keeps the starting symmetry unless such an order lowers it. All this is at 0 K, for perfectly ordered crystals, without zero-point energy, spin–orbit coupling or a Hubbard U. VASP gives the energies, forces and stresses, and our own optimiser moves the atoms and the cell, with the stress corrected for the finite cutoff."}, "structure": {"cell": {"a": 8.588, "b": 3.797, "c": 9.111, "beta": 101.81}, "sites": [["Na", "2e", -0.0006, 0.25, 0.1592], ["Na", "2e", 0.1827, 0.25, 0.5851], ["Ti", "2e", 0.529, 0.25, 0.2797], ["Ti", "2e", 0.6461, 0.25, 0.9857], ["Ti", "2e", 0.748, 0.25, 0.6775], ["O", "2e", 0.3026, 0.25, 0.3153], ["O", "2e", 0.4145, 0.25, 0.0424], ["O", "2e", 0.5152, 0.25, 0.7546], ["O", "2e", 0.6441, 0.25, 0.4643], ["O", "2e", 0.718, 0.25, 0.1894], ["O", "2e", 0.8246, 0.25, 0.9096], ["O", "2e", 0.9415, 0.25, 0.6505]], "relaxed_in": "vdW-DF-cx", "starting_structure": "a measured one from the Crystallography Open Database", "before_relaxation": {"space_group": "P2_1/m", "cell": {"a": 8.571, "b": 3.804, "c": 9.135, "beta": 101.57}, "sites": [["Na", "2e", 0.008, 0.25, 0.154], ["Na", "2e", 0.182, 0.25, 0.595], ["Ti", "2e", 0.5278, 0.25, 0.2806], ["Ti", "2e", 0.642, 0.25, 0.9811], ["Ti", "2e", 0.7467, 0.25, 0.673], ["O", "2e", 0.291, 0.25, 0.313], ["O", "2e", 0.405, 0.25, 0.031], ["O", "2e", 0.497, 0.25, 0.745], ["O", "2e", 0.64, 0.25, 0.473], ["O", "2e", 0.721, 0.25, 0.195], ["O", "2e", 0.814, 0.25, 0.885], ["O", "2e", 0.938, 0.25, 0.645]]}}, "values": {"volume_Å3_per_atom": 12.12, "density_g_per_cm3": 3.44, "formation_energy_eV_per_atom": -2.886, "band_gap_eV": 3.14, "least_direct_gap_eV": 3.17, "magnetic_order": "none"}, "measured": ["Measured at an unlisted temperature: a = 8.571 Å, b = 3.804 Å, c = 9.135 Å and β = 101.57° (Andersson and Wadsley, Acta Crystallographica 14, 1245, 1961; COD 2310331). The relaxed volume is 0.3% smaller. In the measured cell, the relaxed fractional coordinates put every atom within 0.23 Å of its measured place."], "notes_on_the_results": {"notes": ["Relaxed Na₂Ti₃O₇: space group P2_1/m, 24 atoms in the primitive cell, 12.12 Å³ per atom, 3.44 g/cm³", "Neighbours: Na1 has 7 O at 2.45 to 2.70 Å. Na2 has 9 O at 2.27 to 2.96 Å. Ti1 and Ti2 have 6 O at 1.77 to 2.18 Å [TiO₆ octahedron, uneven bonds, angles 78 to 105°]. Ti3 has 6 O (1 at 1.73 and 5 at 1.95 to 2.25 Å) [TiO₆ octahedron, uneven bonds, angles 77 to 103°]. O1 has 3 Ti (2 at 1.95 and 1 at 2.04 Å) and 2 Na at 2.70 and 2.85 Å. O2 and O3 have 4 Ti at 1.95 to 2.25 Å. O4 has 2 Ti at 1.77 and 1.96 Å (173° apart) and 2 Na at 2.51 Å. O5 has 2 Ti at 1.83 and 1.96 Å (107° apart) and 3 Na (1 at 2.49 and 2 at 2.80 Å). O6 has 2 Ti at 1.81 and 2.08 Å (106° apart) and 3 Na (1 at 2.45 and 2 at 2.58 Å). O7 has 1 Ti at 1.73 Å and 5 Na (1 at 2.27, 2 at 2.55 and 2 at 2.90 Å). The shortest Na–Ti distance is 3.03 Å, Ti–Ti 3.05 Å and Na–Na 3.47 Å.", "DFT ends in this structure both from the starting structure and from a learned potential's guess.", "Formation energy: −2.886 eV per atom, from bcc Na (space group Im-3m), ω-Ti (space group P6/mmm; vdW-DF-cx puts this form 14 meV per atom lower than hcp Ti) and O₂ molecules.", "Magnetism: no moments survive from a start with parallel spins.", "Band gap (vdW-DF-cx): 3.14 eV, indirect, from Γ to the zone-boundary point k = (0, 0, 0.5). The least direct gap is 3.17 eV, at Γ. Here k is in the reciprocal axes of the conventional cell."]}, "run_times": {"this_calculation": ["The learned potential PET-MAD, first guess at the structure, which DFT may not use (24 atoms): 17 s on 4 vCPUs (Intel Xeon).", "VASP, vdW-DF-cx single point, 3 runs (24 atoms): from 72 s (16 k-points, spin-polarised, light settings) to 2.5 min (72 k-points) on 32 vCPUs, summing to 5.2 min.", "The learned potential PET-OMat, finite-difference Hessian to precondition DFT's relaxation, 2 runs (24 atoms): 14 s each on 4 vCPUs (AMD EPYC).", "VASP, vdW-DF-cx relaxation, 2 runs (24 atoms): 3.0 min (16 k-points, 3 steps) and 11 min (12 k-points, 9 steps) on 32 vCPUs (AMD EPYC).", "VASP, vdW-DF-cx single point with band energies (24 atoms, 36 k-points, bands at 144 k-points): 7.4 min on 32 vCPUs (Intel Xeon).", "Together these used 15 vCPU-hours."]}}